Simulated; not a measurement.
{"formula": "PH4I", "space_group": "P4/nmm", "property": "Bader charges", "method": {"name": "r²SCAN+rVV10, with Bader's analysis of the density", "program": "our DFT code", "known_error": "In our tests on over 100 crystals, our DFT code's and VASP's mean charges of an element differed by 0.01 e in the median, and by about 0.3 e at most, in perchlorates, where our DFT code's match a calculation with all the electrons."}, "notes": ["A Bader charge is not an oxidation state: in a salt it's usually smaller, and in an alloy it also counts how the atoms share the space.", "Our own script averages the atoms' charges, and gives any maximum of the density on a bond between two like atoms of a non-metal or metalloid to those atoms.", "The values leave out spin–orbit coupling.", "The remaining notes are on the crystal's structure and ground state.", "In a crystal of molecules, the gap in r²SCAN+rVV10 was typically 35 to 45% narrower than by G₀W₀ in our tests.", "With spin–orbit coupling a gap in r²SCAN+rVV10 is usually too narrow, so it needn't be nearer the real one than the gap without."], "values": {"mean_charges_e": {"P": 2.54, "H": -0.47, "I": -0.64}, "mean_basin_volumes_Å3": {"P": 9.1, "H": 8.6, "I": 46.7}}, "structure": {"origin_choice": 2, "cell": {"a": 6.248, "c": 4.628}, "sites": [["P", "2a", 0.75, 0.25, 0], ["H", "8i", 0.25, 0.5674, 0.178], ["I", "2c", 0.25, 0.25, 0.6089]], "relaxed_in": "r²SCAN+rVV10", "starting_structure": "a calculated one from the Materials Project"}, "ground_state": {"method": "r²SCAN+rVV10", "program": "our DFT code", "energy_above_hull_meV_per_atom": 0, "magnetic_order": "none"}, "run_times": {"this_property": ["Our DFT code, r²SCAN+rVV10 single point with Bader charges (12 atoms, 200 k-points): 11 s on 4 vCPUs (AMD EPYC)."]}}